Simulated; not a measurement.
{"formula": "TiTa2W8", "space_group": "C2/m", "property": "electric field gradients and quadrupole couplings", "method": {"name": "r²SCAN", "program": "dft", "known_error": "In our tests on 74 crystals, 83 quadrupole couplings of various elements lay typically 10% from the measured ones, and within 25% four times in five, though small ones can be far off."}, "notes": ["Spin–orbit coupling is left out, which can move the gradients at and beside Ta and W. In our tests it moved some heavy elements' by next to nothing, and Bi's in Bi₂Se₃ by over half."], "caution": "Some of these results are doubtful; see the notes after them.", "values": {"sites": null}, "structure": {"cell": {"a": 16.256, "b": 3.178, "c": 7.155, "beta": 105.61}, "sites": [["Ti", "2a", 0, 0, 0], ["Ta", "4i", 0.2728, 0, 0.3587], ["W", "4i", 0.0889, 0, 0.4503], ["W", "4i", 0.1796, 0, 0.9126], ["W", "4i", 0.3645, 0, 0.8195], ["W", "4i", 0.4541, 0, 0.2759]], "relaxed_in": "r²SCAN", "starting_structure": "a calculated one from the Alexandria database"}, "ground_state": {"method": "r²SCAN", "program": "dft", "energy_above_hull_meV_per_atom": 32, "magnetic_order": "none"}, "notes_on_the_results": {"notes": ["The gradients are for atoms at rest. Vzz is the tensor's principal value of largest size, in 10²¹ V/m², and η its asymmetry. C_Q is the size of eQVzz/h, for ⁴⁹Ti, which has spin 7/2 and Q = +247 mb (Stone, IAEA, INDC(NDS)-0833, 2021). A site's number counts its element's sites in the structure's order. None is given as a value, since a gradient at Ti didn't settle.", "The gradient at Ti didn't settle, since its Vzz of about +0.25 changes by 0.13 on a coarser mesh of k-points.", "Vzz at other sites: Ta +4.57, W1 −3.44, W2 −2.83, W3 +10.3, W4 −7.43.", "At another element's site that isn't called unsure, a coarser mesh of k-points may change the gradient by up to a quarter, or by 0.04 × 10²¹ V/m² where it is small."]}, "run_times": {"this_property": ["r²SCAN single point with electric field gradients, 2 runs (11 atoms): 14 s (560 k-points) and 26 s (1,323 k-points) on 16 vCPUs (AMD EPYC)."]}}